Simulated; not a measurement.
{"material": "amorphous Si₄₁H₃₃C₂₆ at 2.101 g/cm³", "family": "covalent amorphous films", "design": {"base": "Si", "second": "C", "second_percent": 26, "third": "H", "third_percent": 33, "fourth": null, "fourth_percent": 0, "packing": 93}, "nominal_atomic_percent": {"C": 26.0, "H": 33.0, "Si": 41.0}, "method": "One cell of this glass, which learned potentials quenched from the melt and DFT then relaxed. One cell's values scatter about the glass's. Springs hindered gas molecules from forming while it was hot, and where there is Si they also hinder any O from bonding to C or H. The density is an input. So fast a quench leaves far more dangling bonds than a real film has, and the composition may really crystallise or unmix. VASP then calculated the cells in r²SCAN+rVV10 at one k-point, without spin. A cell counts as relaxed if no force is over 0.15 eV/Å. A learned potential proposes how the ions follow a strain or a field, and directions in which it slides are pinned. That can leave one cell's modulus a fifth too high. The moduli are Voigt's averages, an upper bound. Neighbours are counted within 0.4 Å of the sum of their covalent radii but not across four-membered rings, and their means are over the atoms other than hydrogen. The mean bond length averages each kind of bond's median, and leaves out bonds to hydrogen. The formation energy is from the elements' crystals and molecules, whose runs had their own cutoff and k-meshes, with no correction. The electrons' responses are plain r²SCAN's. The spectrum is of independent electrons on a finer mesh, with the empty bands raised by HSE06's shift. The index is at 633 nm, from ε∞ in a finite field, with that spectrum's dispersion. A defect's absorption can pull a cell's index below √ε∞.", "check_against_measurements": {"summary": "Against measurements on deposited films, at their measured densities, this method's mean error, and its root-mean-square error in a change, were: Young's modulus 15% high and 31% (9 cases, and 4 with no value); index 31% high and 76% (10 cases, and 7 with no value); dielectric constant κ 4% low and 23% (13 cases, and 1 with no value). Over amorphous materials of all sorts, they were 1% high and 2% for 50 bond lengths, and 1% high and 13% for 53 coordination numbers. The index did no better than predicting no change. No formation energy or thermal conductivity was compared.", "properties": {"Young's modulus": {"bar": "missed, with an error in a change of 31%, against a bar of 22% and 143% for predicting no change", "least_change_taken_as_resolved": "37%"}, "dielectric constant κ": {"bar": "missed, with an error in a change of 23%, against a bar of 15% and 40% for predicting no change", "least_change_taken_as_resolved": "27%"}, "mean bond length": {"bar": "missed, with an error in a change of 2.7% among films, against a bar of 2% and 22% for predicting no change", "least_change_taken_as_resolved": "4%"}, "mean coordination number": {"bar": "missed, with an error in a change of 13% (15% among films), against a bar of 10% and 69% for predicting no change", "least_change_taken_as_resolved": "17%"}}, "failed": {"refractive index": "an error in a change of 76%, against a bar of 3.5% and 18% for predicting no change"}}, "caution": "Some of these results are doubtful; see the notes after them.", "atoms_in_the_cell": {"C": 34, "H": 44, "Si": 54}, "density_g_per_cm3": 2.101, "youngs_modulus_gpa": 94.081, "mean_coordination": 3.977, "mean_bond_length_angstrom": 1.955, "formation_energy_ev_per_atom": 0.101, "pressure_gpa": 1.201, "bulk_modulus_gpa": 62.24, "shear_modulus_gpa": 37.691, "failures": [], "structure_from_the_learned_potential": {"cubic_cell_side_angstrom": 11.589, "positions_angstrom": {"C": [[5.551, 8.114, 3.856], [3.861, 6.195, 5.549], [7.281, 0.955, 1.184], [8.993, 9.667, 8.357], [2.711, 6.524, 2.665], [7.836, 9.783, 2.553], [2.156, 0.289, 0.617], [5.566, 5.287, 3.245], [5.093, 11.528, 11.068], [7.908, 3.961, 4.767], [2.687, 2.205, 10.374], [5.449, 3.584, 6.057], [4.416, 2.531, 0.93], [5.2, 10.956, 3.168], [4.831, 1.49, 8.535], [9.62, 8.041, 1.002], [2.718, 1.125, 3.427], [5.596, 2.432, 3.313], [4.42, 9.185, 6.587], [10.553, 9.408, 6.271], [6.532, 10.481, 8.459], [2.897, 3.876, 3.486], [2.35, 4.836, 0.477], [6.781, 7.249, 1.081], [1.778, 8.28, 5.17], [5.927, 0.508, 5.888], [2.264, 9.727, 2.658], [7.372, 9.878, 5.557], [7.787, 9.968, 11.16], [7.918, 0.917, 3.973], [8.244, 7.321, 9.935], [8.291, 7.049, 3.742], [10.97, 8.888, 3.243], [9.048, 0.521, 6.832]], "H": [[7.963, 7.678, 4.586], [7.417, 4.642, 7.509], [4.671, 8.286, 3.22], [8.803, 5.462, 0.321], [9.775, 0.203, 2.218], [0.193, 0.352, 6.615], [2.125, 6.934, 7.568], [0.474, 2.034, 2.063], [1.519, 5.286, 9.497], [2.586, 7.535, 0.074], [11.521, 4.104, 10.891], [10.646, 5.837, 9.386], [2.329, 9.325, 11.323], [10.303, 10.72, 0.688], [4.554, 8.28, 9.281], [10.275, 5.166, 4.509], [6.943, 3.669, 1.229], [10.431, 0.001, 4.642], [0.019, 1.871, 11.392], [0.275, 9.838, 8.735], [0.813, 10.706, 4.582], [9.133, 2.174, 10.794], [10.12, 2.376, 4.708], [6.289, 7.203, 6.234], [11.026, 7.011, 5.201], [10.462, 9.401, 10.415], [0.303, 6.445, 11.205], [2.335, 0.664, 8.138], [3.437, 4.62, 7.71], [11.46, 6.377, 2.105], [2.417, 9.107, 8.601], [2.521, 2.966, 7.77], [9.203, 2.903, 2.58], [10.548, 2.818, 7.353], [0.804, 8.272, 0.883], [5.508, 4.787, 2.268], [2.824, 2.437, 5.868], [0.694, 2.627, 4.767], [2.091, 10.614, 6.694], [1.201, 5.631, 5.799], [5.402, 5.849, 7.661], [0.41, 4.571, 2.518], [8.37, 4.786, 9.346], [0.727, 0.321, 9.751]], "Si": [[0.53, 10.405, 3.135], [3.812, 5.488, 3.837], [2.157, 2.516, 4.567], [9.6, 9.615, 0.005], [3.876, 9.3, 8.42], [4.546, 4.997, 6.817], [10.729, 9.084, 8.154], [3.543, 3.641, 11.263], [3.395, 10.953, 3.75], [1.846, 4.806, 2.284], [5.486, 4.75, 10.144], [7.794, 0.127, 5.583], [8.841, 2.551, 3.979], [1.208, 1.169, 10.865], [6.012, 0.837, 3.997], [5.514, 1.95, 6.879], [8.284, 11.336, 8.351], [6.119, 3.855, 4.313], [3.869, 2.481, 2.702], [6.88, 9.169, 1.027], [10.565, 11.283, 6.086], [6.171, 2.655, 9.22], [2.716, 10.132, 0.91], [8.308, 0.076, 2.395], [3.019, 1.885, 8.623], [0.963, 5.164, 10.864], [5.036, 7.665, 5.615], [6.579, 6.828, 2.96], [5.464, 6.287, 0.192], [8.877, 5.572, 4.808], [9.142, 8.487, 2.772], [7.679, 9.135, 9.494], [2.858, 9.8, 5.719], [8.42, 6.89, 0.179], [8.288, 1.754, 9.652], [9.882, 6.995, 8.869], [3.243, 6.465, 0.836], [7.451, 5.928, 8.964], [6.232, 2.401, 1.521], [5.925, 10.349, 6.665], [6.51, 9.688, 3.84], [11.285, 7.777, 1.709], [5.001, 11.241, 9.221], [2.248, 8.091, 3.408], [2.174, 6.709, 6.106], [8.598, 6.637, 6.939], [11.454, 8.411, 5.011], [3.735, 1.129, 11.554], [6.948, 0.077, 11.308], [1.335, 0.828, 2.196], [8.693, 8.964, 6.561], [9.166, 2.251, 7.497], [4.985, 10.443, 1.18], [7.414, 3.511, 6.577]]}}, "structure_relaxed_by_dft": {"cubic_cell_side_angstrom": 11.589, "positions_angstrom": {"C": [[5.565, 8.124, 3.855], [3.861, 6.225, 5.519], [7.315, 0.93, 1.191], [9.022, 9.644, 8.367], [2.685, 6.547, 2.653], [7.87, 9.802, 2.571], [2.198, 0.311, 0.614], [5.569, 5.298, 3.229], [5.117, 11.522, 11.085], [7.865, 3.974, 4.856], [2.72, 2.232, 10.376], [5.363, 3.567, 6.041], [4.481, 2.561, 0.916], [5.216, 10.97, 3.154], [4.825, 1.38, 8.527], [9.623, 8.034, 1.02], [2.756, 1.145, 3.415], [5.631, 2.437, 3.311], [4.429, 9.182, 6.587], [10.581, 9.457, 6.283], [6.563, 10.447, 8.47], [2.912, 3.886, 3.475], [2.371, 4.843, 0.47], [6.791, 7.281, 1.091], [1.788, 8.314, 5.16], [5.928, 0.487, 5.873], [2.289, 9.752, 2.651], [7.394, 9.88, 5.56], [7.806, 9.959, 11.153], [7.936, 0.92, 3.98], [8.287, 7.279, 9.935], [8.305, 7.044, 3.759], [11.0, 8.907, 3.245], [9.018, 0.555, 6.86]], "H": [[7.953, 7.648, 4.613], [7.012, 4.651, 7.646], [4.679, 8.301, 3.223], [8.808, 5.439, 0.36], [9.835, 0.188, 2.253], [0.191, 0.411, 6.661], [2.023, 6.86, 7.516], [0.538, 2.073, 2.071], [1.587, 5.413, 9.502], [2.49, 7.517, 0.082], [11.586, 4.087, 10.768], [10.701, 5.834, 9.333], [2.332, 9.318, 11.337], [10.312, 10.727, 0.689], [4.54, 8.157, 9.237], [10.284, 5.133, 4.517], [7.026, 3.672, 1.23], [10.443, 0.059, 4.674], [0.06, 1.93, 11.461], [0.3, 9.883, 8.762], [0.829, 10.784, 4.565], [9.141, 2.202, 10.811], [10.085, 2.389, 4.771], [6.293, 7.162, 6.268], [11.024, 7.053, 5.235], [10.484, 9.344, 10.432], [0.267, 6.409, 11.244], [2.307, 0.565, 8.24], [2.97, 4.432, 7.193], [11.442, 6.372, 2.138], [2.414, 9.047, 8.549], [2.542, 2.841, 7.733], [9.173, 2.983, 2.64], [10.544, 2.807, 7.382], [0.819, 8.254, 0.884], [5.52, 4.8, 2.247], [2.775, 2.434, 5.883], [0.685, 2.623, 4.699], [2.089, 10.636, 6.691], [1.207, 5.642, 5.603], [4.875, 5.583, 7.934], [0.409, 4.605, 2.528], [8.487, 4.718, 9.237], [0.679, 0.384, 9.785]], "Si": [[0.552, 10.438, 3.13], [3.814, 5.515, 3.807], [2.16, 2.531, 4.549], [9.618, 9.605, 0.011], [3.882, 9.231, 8.43], [4.301, 4.899, 6.748], [10.778, 9.097, 8.171], [3.618, 3.708, 11.233], [3.414, 10.972, 3.742], [1.852, 4.815, 2.272], [5.58, 4.802, 10.181], [7.796, 0.133, 5.588], [8.81, 2.583, 4.031], [1.227, 1.221, 10.885], [6.034, 0.845, 3.991], [5.48, 1.914, 6.879], [8.32, 11.305, 8.373], [6.097, 3.865, 4.324], [3.91, 2.505, 2.691], [6.927, 9.172, 1.038], [10.561, 11.34, 6.125], [6.188, 2.616, 9.164], [2.749, 10.148, 0.898], [8.36, 0.073, 2.414], [3.024, 1.804, 8.645], [0.996, 5.179, 10.846], [5.055, 7.662, 5.615], [6.589, 6.833, 2.946], [5.416, 6.532, 0.033], [8.895, 5.564, 4.842], [9.156, 8.492, 2.796], [7.703, 9.073, 9.503], [2.87, 9.82, 5.728], [8.426, 6.868, 0.189], [8.307, 1.717, 9.685], [9.94, 7.011, 8.862], [3.248, 6.492, 0.823], [7.508, 5.836, 8.944], [6.287, 2.413, 1.525], [5.945, 10.337, 6.674], [6.529, 9.69, 3.845], [11.288, 7.767, 1.709], [5.011, 11.174, 9.232], [2.244, 8.116, 3.395], [2.151, 6.706, 6.045], [8.649, 6.64, 6.957], [11.468, 8.452, 5.023], [3.765, 1.17, 11.545], [6.982, 0.079, 11.294], [1.383, 0.854, 2.187], [8.727, 8.971, 6.563], [9.128, 2.319, 7.531], [5.032, 10.466, 1.187], [7.303, 3.552, 6.678]]}}, "notes_on_the_results": {"known_limit": "A later test found that the cells of amorphous Si₄₁H₃₃C₂₆ at 2.101 g/cm³ (a packing of 93) have partly unmixed. On average, H is 55% of the atoms in a cell's richer half and 14% in the other, where a random mix would give about 40% and 26%. The means over the cells may therefore depend on their size, and needn't be a uniform film's. "}, "run_times": ["melt and quenches on learned NEPs in LAMMPS, and an anneal on PET-MAD-S 1.6, 6 runs (127 to 132 atoms): 4,074 to 4,403 s each on 4 vCPUs (Intel Xeon).", "r²SCAN+rVV10 relaxation in VASP, 5 runs (127 to 132 atoms): 342 to 571 s each on 16 vCPUs (AMD EPYC, Intel Xeon).", "r²SCAN response to a field in VASP, 3 runs (127 to 129 atoms): 659 to 1,112 s each on 16 vCPUs (AMD EPYC, Intel Xeon).", "r²SCAN+rVV10 force constants in VASP, 3 runs (127 to 129 atoms): 350 to 382 s each on 16 vCPUs (AMD EPYC, Intel Xeon).", "r²SCAN+rVV10 elastic constants in VASP, 5 runs (127 to 132 atoms): 723 to 1,223 s each on 16 vCPUs (AMD EPYC).", "HSE06 levels in VASP, 3 runs (127 to 129 atoms): 106 to 156 s each on 16 vCPUs (AMD EPYC, Intel Xeon).", "r²SCAN optical spectrum in VASP, 3 runs (127 to 129 atoms): 291 to 467 s each on 16 vCPUs (AMD EPYC, Intel Xeon)."]}